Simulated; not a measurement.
{"title": "The residual resistivity of TiC (rock salt) with vacancies on sites of Ti, 12.0 for each 100 of all its sites, which is 24% of its Ti sites", "composition, at.%": {"Ti": 43.2, "C": 56.8}, "the perfect crystal": "TiC (rock salt), Fm-3m (225)", "series": ["The residual resistivity of TiC (rock salt) with vacancies on sites of Ti", "The residual resistivity of TiC (rock salt) with defects, about 12 for each 100 of all the crystal's sites", "The residual resistivity of carbides with vacancies on sites of the other element, about 12 for each 100 of all the crystal's sites"], "method": "The Kubo–Greenwood formula, summed by our own script on the levels and velocities of plane-wave PAW DFT in VASP 6.6.1, in r²SCAN, PBEsol and LDA, all on structures that PBEsol relaxed at 520 eV on 2×2×2 k-points. Each method has one self-consistent run on each cell, on 8 other inequivalent k-points, at 400 eV, with a Gaussian smearing of 0.1 eV and the PBE PAW datasets C and Ti_pv. The runs have no spin, and no moments were tried. A periodic cell conducts perfectly by itself, so each one's conductivity, as a mean over directions, was summed with an added scattering rate η of 0.1 to 0.5 eV (a Lorentzian's half width), and fitted to 1/(ρ + aη) + cη. The result is the cells' mean ρ, and the extrapolation is our own. The atoms are at rest, so it leaves out phonons, as well as grain boundaries, surfaces, spin–orbit coupling and localisation beyond the cell.", "structures found by": "Three supercells of different shapes each had 104 Ti and 104 C sites. In each, 25 random Ti atoms were taken out. Each cell was shaken and relaxed on the learned potential PET-MAD, and PBEsol then relaxed its atoms and its cell. The disorder is frozen in, and wasn't annealed. We didn't calculate whether the crystal would hold so much, or would hold it in this form, so a real film may instead have other defects, clusters or a second phase.", "our tests": "We compared about 680 of our results with about 3 defects for each 100 sites, in PBEsol, with the dilute limit by another method and program, which they needn't match exactly. In hosts with ample carriers, about 530 defects with no spin gave a median of 0.99 times that limit, with four fifths between 0.78 and 1.22 times, and all between 0.3 and 2.5. Another 70 weak scatterers, whose limit is under 5 µΩ·cm, gave 0.8 to 2.3 times, and 34 that were run with spin 0.2 to 1.9. In semimetals and other hosts with few carriers, 46 gave 0.1 to 3.3 times. That leaves out the cases that we call unresolved and ten whose guests lay in another place, and no larger amount was compared. The functionals share these errors, so their spread is no bound on them.", "lab check": "This method narrowly passed its lab check on crystals. r²SCAN (or PBEsol, for three with moments) was off by a factor of 1.32 on average, where our limit for passing is 1.35, against the measured residual resistivities of 21 crystals with 2 to 26% of vacancies or solutes. It gave 0.6 to 1.3 times the measured value, but 3.5 times for one nitride whose perfect crystal is unstable. It put in the right order all ten pairs that differ only in amount, and whose measured values differ by over 20%. None had interstitials or exchanged atoms, and none was of NiAl, TiN, Ru, Mo, Rh or Ir.", "doubts": ["Some of these results are doubtful; see the notes after them."], "results": {"r²SCAN": {"the residual resistivity, in µΩ·cm": 283, "the same from each cell alone, µΩ·cm": [281, 313, 253], "the same from η of 0.2 to 0.6 eV, µΩ·cm": 280, "the same for the perfect crystal, which should give zero, µΩ·cm": 3.3, "states at the Fermi level, per eV and atom": 0.26, "the perfect crystal's states there": 0.14}, "PBEsol": {"the residual resistivity, in µΩ·cm": 259, "the same from each cell alone, µΩ·cm": [256, 288, 233], "the same from η of 0.2 to 0.6 eV, µΩ·cm": 257, "the same for the perfect crystal, which should give zero, µΩ·cm": 7.7, "states at the Fermi level, per eV and atom": 0.29, "the perfect crystal's states there": 0.15}, "LDA": {"the residual resistivity, in µΩ·cm": 259, "the same from each cell alone, µΩ·cm": [255, 288, 233], "the same from η of 0.2 to 0.6 eV, µΩ·cm": 257, "the same for the perfect crystal, which should give zero, µΩ·cm": 8.7, "states at the Fermi level, per eV and atom": 0.29, "the perfect crystal's states there": 0.15}}, "the methods' range, as % of their mean": 9, "the resistivity over the number of defects for each 100 of all the sites, µΩ·cm": {"r²SCAN": 24, "PBEsol": 22, "LDA": 22}, "each element's rough share of the states at the Fermi level within the atoms' spheres, in r²SCAN, %": {"Ti": 61, "C": 39}, "the relaxed cells, in PBEsol": {"density, g/cm³": 4.02, "the perfect crystal's density, g/cm³": 5.01, "swelling over the perfect crystal with as many sites, % by volume (unsure by 0.5 points or more)": 0.7, "the largest principal strain of any cell against the perfect crystal, at equal volumes, % (unsure by up to 2 points)": 1.7, "rms move of the atoms from their sites, Å": 0.65, "shortest and typical distance from an atom of the first element to the nearest of the second, Å": {"Ti–Ti": [2.71, 2.93], "Ti–C": [1.89, 2.06], "C–C": [1.27, 2.85]}}, "the first cell": {"vectors, Å": [[6.455, -8.629, 6.49], [-10.775, -6.483, 0.001], [4.28, -6.431, -10.74]], "atoms, Å": [["C", -2.38, -17.32, -4.54], ["C", 4.2, -17.19, -2.15], ["C", 6.22, -15.06, -1.61], ["C", 8.27, -12.8, -2.22], ["C", -0.09, -17.16, -2.22], ["C", 2.22, -10.78, -6.43], ["C", 5.24, -9.0, -6.68], ["C", -4.31, -13.18, -6.57], ["C", 0.03, -15.06, -4.33], ["C", 2.04, -12.85, -4.41], ["C", 4.18, -10.57, -4.34], ["C", -4.47, -14.81, -4.17], ["C", 2.18, -15.1, -2.23], ["C", 6.07, -14.03, -0.78], ["C", 6.38, -10.97, -2.22], ["C", -2.23, -14.99, -2.14], ["C", -4.43, -8.69, -6.51], ["C", -2.9, -6.95, -4.57], ["C", 6.33, -13.3, 0.3], ["C", -2.25, -17.17, -0.08], ["C", -2.33, -10.74, -6.57], ["C", -0.28, -8.61, -6.42], ["C", 2.35, -6.37, -6.66], ["C", -6.64, -10.66, -6.56], ["C", -2.21, -12.73, -4.37], ["C", 0.06, -10.88, -4.21], ["C", 1.94, -8.3, -4.38], ["C", 4.34, -6.4, -4.45], ["C", -4.43, -10.64, -4.27], ["C", -0.2, -12.93, -2.26], ["C", 2.15, -10.66, -2.15], ["C", 4.21, -8.54, -2.24], ["C", -4.38, -12.85, -2.18], ["C", -0.08, -15.06, -0.03], ["C", -2.87, -5.52, -4.53], ["C", 4.23, -10.71, -0.09], ["C", -4.39, -15.07, -0.03], ["C", -4.2, -6.28, -4.46], ["C", 4.2, -12.95, 2.17], ["C", 6.39, -10.73, 2.06], ["C", -2.21, -14.99, 2.11], ["C", -2.26, -8.17, -4.44], ["C", 1.1, -7.36, -3.96], ["C", 2.09, -4.09, -4.33], ["C", -6.5, -8.45, -4.35], ["C", -2.2, -10.74, -2.07], ["C", -0.14, -8.71, -2.17], ["C", 2.04, -6.2, -1.93], ["C", -6.5, -10.85, -2.37], ["C", -2.33, -12.86, -0.01], ["C", 0.0, -10.7, -0.02], ["C", 2.11, -8.59, -0.02], ["C", 4.24, -6.53, -0.01], ["C", -4.48, -10.68, -0.03], ["C", -0.05, -12.85, 2.21], ["C", 2.1, -10.76, 2.03], ["C", 4.26, -8.6, 2.17], ["C", -4.4, -12.86, 2.14], ["C", -7.09, -8.45, -3.12], ["C", -4.28, -4.45, -2.1], ["C", 4.16, -10.76, 4.28], ["C", -4.38, -14.97, 4.28], ["C", -4.29, -8.55, -2.15], ["C", -2.21, -6.47, -2.06], ["C", 0.11, -4.52, -2.1], ["C", -8.03, -8.39, -2.2], ["C", -2.19, -8.59, 0.01], ["C", 0.07, -6.32, -0.15], ["C", 0.93, -5.47, -1.26], ["C", -5.69, -10.6, 0.59], ["C", -2.16, -10.75, 2.12], ["C", -0.02, -8.55, 2.12], ["C", 2.15, -6.44, 2.18], ["C", -6.58, -10.58, 1.55], ["C", -2.19, -12.95, 4.26], ["C", -0.01, -10.61, 4.25], ["C", 2.15, -8.38, 4.27], ["C", 4.2, -6.24, 4.28], ["C", 0.06, -17.15, -6.47], ["C", -6.46, -4.19, -0.04], ["C", 6.37, -17.27, -4.19], ["C", 8.6, -15.11, -4.34], ["C", 0.01, -19.29, -4.33], ["C", -4.31, -6.47, -0.02], ["C", -2.2, -4.25, -0.01], ["C", -0.13, -2.12, 0.18], ["C", -8.75, -6.38, -0.09], ["C", -4.35, -8.57, 2.14], ["C", -2.2, -6.41, 2.15], ["C", 4.13, -10.64, -8.6], ["C", -4.91, -14.34, -6.95], ["C", 2.15, -14.99, -6.47], ["C", 4.34, -12.8, -6.55], ["C", -2.33, -18.25, -5.46], ["C", -2.16, -15.02, -6.61], ["C", 2.12, -17.19, -4.37], ["C", 4.2, -15.08, -4.27], ["C", 7.16, -12.06, -2.25], ["C", -2.27, -12.93, -8.62], ["C", -0.12, -10.71, -8.63], ["C", 2.0, -8.5, -8.6], ["C", 4.21, -6.32, -8.7], ["C", -4.38, -10.74, -8.75], ["C", -0.08, -12.93, -6.45], ["Ti", 6.37, -12.89, -6.5], ["Ti", 2.15, -19.32, -4.41], ["Ti", 4.29, -17.19, -4.38], ["Ti", -0.08, -12.83, -8.6], ["Ti", 2.0, -10.68, -8.5], ["Ti", 4.06, -8.54, -8.57], ["Ti", -0.05, -15.05, -6.44], ["Ti", 2.07, -12.87, -6.47], ["Ti", 4.19, -10.77, -6.43], ["Ti", -0.03, -17.18, -4.37], ["Ti", 2.11, -15.0, -4.32], ["Ti", -0.07, -19.29, -2.26], ["Ti", 2.08, -17.18, -2.17], ["Ti", 4.16, -15.13, -2.31], ["Ti", -4.37, -12.73, -8.75], ["Ti", -2.24, -10.75, -8.71], ["Ti", -0.12, -8.57, -8.55], ["Ti", 2.04, -6.36, -8.7], ["Ti", -3.55, -15.82, -5.49], ["Ti", -2.17, -12.82, -6.46], ["Ti", -6.47, -12.64, -6.55], ["Ti", -0.08, -12.91, -4.34], ["Ti", 2.13, -10.8, -4.34], ["Ti", 4.3, -8.47, -4.31], ["Ti", -2.14, -16.98, -2.28], ["Ti", -0.01, -14.95, -2.16], ["Ti", 4.2, -10.6, -2.24], ["Ti", -0.08, -17.16, -0.08], ["Ti", 6.33, -10.69, -0.05], ["Ti", -2.34, -8.78, -6.54], ["Ti", 0.63, -6.83, -6.02], ["Ti", 2.1, -4.18, -6.49], ["Ti", -4.31, -12.78, -4.34], ["Ti", -0.31, -9.0, -4.41], ["Ti", -4.34, -14.97, -2.2], ["Ti", -2.24, -12.84, -2.15], ["Ti", -0.03, -10.85, -2.1], ["Ti", 2.04, -8.54, -2.16], ["Ti", 4.2, -6.35, -2.16], ["Ti", -2.24, -14.97, -0.06], ["Ti", 2.12, -10.64, -0.07], ["Ti", 4.28, -8.6, -0.02], ["Ti", -2.31, -17.07, 1.96], ["Ti", -0.03, -14.9, 1.87], ["Ti", 2.0, -12.76, 2.5], ["Ti", 4.21, -10.77, 2.13], ["Ti", -6.5, -10.74, -4.42], ["Ti", -4.38, -8.63, -4.34], ["Ti", 0.03, -4.06, -4.23], ["Ti", -4.4, -10.7, -2.21], ["Ti", -2.23, -8.66, -2.14], ["Ti", -0.25, -6.67, -2.39], ["Ti", 2.31, -4.01, -2.36], ["Ti", -4.41, -12.92, -0.02], ["Ti", -2.17, -10.78, 0.01], ["Ti", -0.05, -8.59, 0.0], ["Ti", 2.21, -6.57, 0.15], ["Ti", -4.42, -15.03, 2.18], ["Ti", -2.19, -12.89, 2.13], ["Ti", -0.01, -10.72, 2.13], ["Ti", 2.12, -8.64, 2.2], ["Ti", 4.25, -6.4, 2.11], ["Ti", -2.37, -15.03, 4.3], ["Ti", 4.23, -8.62, 4.33], ["Ti", -4.23, -6.49, -2.03], ["Ti", -2.18, -4.3, -2.11], ["Ti", -4.22, -8.53, -0.01], ["Ti", -2.16, -6.4, 0.03], ["Ti", -0.19, -4.1, 0.1], ["Ti", -4.24, -10.72, 2.23], ["Ti", -2.14, -8.55, 2.14], ["Ti", 0.01, -6.36, 2.13], ["Ti", -4.37, -12.83, 4.29], ["Ti", -2.1, -10.75, 4.26], ["Ti", 0.03, -8.54, 4.32], ["Ti", -4.39, -4.31, -0.03], ["Ti", -2.31, -2.1, -0.05], ["Ti", 6.39, -8.61, 6.42], ["Ti", -6.39, -8.56, 2.23]]}, "notes_on_the_results": {"doubts": ["In the relaxation up to 18 of a cell's atoms on sites moved by over 0.6 Å, so many of its defects may have changed their form, and the name says only how they began.", "Up to 36 of a cell's light atoms ended within 1.6 Å of another, and so are bonded to each other.", "A relaxation stopped early, with forces of up to 0.18 eV/Å and pressures of up to 0.0 GPa."]}, "run_times": ["relaxations with the learned potential PET-MAD, and not DFT, 4 runs (183 to 208 atoms): 20 to 164 s each on 4 vCPUs (AMD EPYC, Intel Xeon).", "PBEsol relaxation, in VASP, 11 runs (183 to 208 atoms): 537 to 4,884 s each on 32 vCPUs (AMD EPYC, Intel Xeon).", "r²SCAN single point with optical matrix elements, in VASP, 6 runs (183 to 208 atoms): 1,675 to 4,353 s each on 32 vCPUs (AMD EPYC, Intel Xeon).", "PBEsol single point with optical matrix elements, in VASP, 6 runs (183 to 208 atoms): 1,288 to 1,558 s each on 32 vCPUs (AMD EPYC, Intel Xeon).", "LDA single point with optical matrix elements, in VASP, 6 runs (183 to 208 atoms): 1,074 to 1,577 s each on 32 vCPUs (AMD EPYC)."]}